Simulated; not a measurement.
{"formula": "NaPu2F9", "space_group": "Cc", "property": "orbital make-up of the electronic states", "method": {"name": "r²SCAN+U (U = 1 eV on Pu), with Löwdin's projections of the states", "program": "dft", "known_error": "We haven't tested it with a U on an f shell, and without a U another choice of orbitals often changes a share by 10 to 60% of itself, and typically moves a centre by 0.1 eV, or by 0.3 for an early metal's d and 0.7 for a metal's p."}, "notes": ["The DFT code projects the states on free atoms' orbitals, made orthogonal by Löwdin's method, and our own script averages over energy, so counts and shares are approximate.", "A shell's centre is the mean energy of the middle 80% of its filled states, over all its element's atoms, and its marks are the means around their 10% and 90% points. Its count includes its share of the bonds, so a formally empty shell has one too.", "What a shell has below the lowest energy that is counted, as in the 2s bands of N, O and F, is left out, so its count can be short.", "Energies are from the valence-band top, and states are counted down to −12 eV. A shell may have gaps between its marks, so its centre is a mean and needn't be a level. Weight in a distant band can pull a mark far out, and the centre too.", "The U lowers the filled states of the shell that it acts on and raises the empty ones, so these figures depend on its size.", "In reality the 5f states of Pu are much changed by spin–orbit coupling and by correlation, which are left out, so their figures are only a rough guide.", "The shares of the highest filled and the lowest empty state are means over any states that are degenerate with them. Those within 0.3 eV can differ, since a flatter band nearby can outweigh that state.", "The rest of the states lies in shells that aren't named, such as most elements' outer s, or in no orbital, as between the atoms. Most metals' empty p shells aren't projected on, so their neighbours' counts and shares take in part of that weight.", "The d shell of Pu is wide enough to take in part of the neighbours' states, so its weight in the filled states can be too high.", "The remaining notes are on the crystal's structure and ground state.", "r²SCAN+U can choose the wrong magnetic order, or give one to a crystal that really has none."], "caution": "The crystal's structure or ground state is in some doubt; see the notes after the results.", "structure": {"cell": {"a": 11.447, "b": 6.833, "c": 8.639, "beta": 102.39}, "sites": [["Na", "4a", 0, 0.1025, 0], ["Pu", "4a", 0.1798, 0.4094, 0.4182], ["Pu", "4a", 0.2788, 0.0909, 0.7825], ["F", "4a", 0.119, 0.1158, 0.2793], ["F", "4a", 0.123, 0.1688, 0.5746], ["F", "4a", 0.1291, 0.2669, 0.8678], ["F", "4a", 0.1516, 0.454, 0.1482], ["F", "4a", 0.3018, 0.048, 0.0508], ["F", "4a", 0.3297, 0.2292, 0.3395], ["F", "4a", 0.3366, 0.3278, 0.6222], ["F", "4a", 0.3374, 0.3885, 0.9128], ["F", "4a", 0.4791, 0.0757, 0.8508]], "relaxed_in": "r²SCAN+U (U = 1 eV on Pu)", "starting_structure": "a guess, made by putting other elements into another crystal's structure, and relaxing or resizing it with learned potentials"}, "values": {"filled_shells": {"Pu 6d": {"electrons_per_atom": 1.1, "centre_eV": -3.56, "lower_mark_eV": -4.3, "upper_mark_eV": -2.2}, "Pu 5f": {"electrons_per_atom": 4.5, "centre_eV": -1.06, "lower_mark_eV": -3.2, "upper_mark_eV": -0.1}, "F 2p": {"electrons_per_atom": 5.5, "centre_eV": -2.4, "lower_mark_eV": -3.9, "upper_mark_eV": -1.1}}, "shares_within_0.3_eV_of_the_valence_band_top_percent": {"Pu 5f": 68, "F 2p": 29, "Pu 6d": 1, "the rest": 2}, "shares_within_0.3_eV_of_the_conduction_band_bottom_percent": {"Pu 5f": 90, "F 2p": 7, "Pu 6d": 1, "the rest": 2}, "shares_of_the_highest_filled_state_percent": {"Pu 5f": 67, "F 2p": 30, "Pu 6d": 1, "the rest": 2}, "shares_of_the_lowest_empty_state_percent": {"Pu 5f": 93, "F 2p": 4, "Pu 6d": 2, "the rest": 2}, "other_spins_edge_below_the_valence_band_top_eV": 0.94, "other_spins_edge_above_the_conduction_band_bottom_eV": 1.01, "top_and_bottom_have_opposite_spins": false}, "ground_state": {"method": "r²SCAN+U", "program": "dft", "energy_above_hull_meV_per_atom": 0, "magnetic_order": "ferromagnetic", "kind_of_order_is_decided_in_this_method": false}, "notes_on_the_results": {"notes": ["The remaining notes are on the crystal's structure and ground state.", "The ground state's moments on plutonium are the spins alone, without the orbital moments that spin–orbit coupling brings. The real moments on plutonium, and their order, may be quite different, or they may vanish.", "The magnetic order is undecided, since the lowest states are too close to rank with confidence.", "The gap depends on the order: in r²SCAN+U and on the same k-points, another state, with opposed spins and no net moment, has a gap that is 0.07 eV wider.", "The electrons with a U may settle in several states, and this is the lowest that a search found in this cell."]}, "run_times": {"this_property": ["r²SCAN+U single point with density of states (24 atoms, 75 k-points, 700-point k-mesh for the density of states, spin-polarised): 5.3 min on 16 vCPUs (Intel Xeon)."]}}